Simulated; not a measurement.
{"formula": "ZnSnO2", "space_group": "C2/m", "property": "Seebeck coefficient against doping and temperature", "of": {"carriers": "electrons"}, "method": {"name": "Boltzmann equation at a constant relaxation time, on r²SCAN's bands with spin–orbit coupling", "program": "The DFT code and BoltzTraP2 26.3.1", "known_error": "In our only tests with gaps over 1 eV in r²SCAN, on three oxides and TiCoSb, whose gaps reach 2.2 eV, it fell short of all 14 measured coefficients, typically by a third. Our checks add no k-points between the lines that a note describes, so a value can occasionally be off by several times what they show, above all where many bands cross near an edge, as in a supercell."}, "notes": ["Each mass is that of one parabolic band with as many electrons and the same conductivity or Seebeck coefficient.", "The values without an axis are for grains of all orientations side by side. In so low a symmetry the axes are the conductivity's principal ones, which are found anew at each doping and temperature.", "While one sign of carrier conducts, the coefficient depends on how the relaxation time changes with energy, and not on its length. The second set of values has scattering in proportion to the density of states, which in doped crystals missed measurements by more, nearly always falling short, and sometimes had the wrong sign.", "The highest power factor is sought among the dopings of 10¹⁷ to 10²¹ per cm³ that give the coefficient the carriers' own sign, and leave the Fermi level within 0.5 eV of the gap.", "Doping only moves the Fermi level in the static crystal's bands, which is crude at 10²¹ per cm³. Phonon drag and polarons are left out, and whether the crystal can be so doped or so heated isn't calculated.", "The remaining notes are on the crystal's structure and ground state.", "The gap of an oxide of Zn, Cd, In or tetravalent Sn in r²SCAN is often half the real one."], "caution": "The crystal's structure or ground state is in some doubt; see the notes after the results.", "values": {"net_doping_per_cm3": [1e+18, 1e+19, 1e+20, 1e+21], "seebeck_coefficient_microvolt_per_K": {"300 K": [-477, -282, -113, -27], "600 K": [-571, -374, -188, -55], "900 K": [-629, -431, -239, -89]}, "seebeck_coefficient_with_scattering_by_density_of_states_microvolt_per_K": {"300 K": [-425, -231, -68, -18], "600 K": [-510, -313, -128, -20], "900 K": [-563, -366, -175, -31]}, "seebeck_coefficient_by_axis_microvolt_per_K": {"best conducting": {"300 K": [-478, -284, -115, -19], "600 K": [-572, -375, -188, -77], "900 K": [-623, -425, -232, -113]}, "second": {"300 K": [-483, -289, -123, -41], "600 K": [-590, -393, -208, -39], "900 K": [-656, -458, -267, -66]}, "third": {"300 K": [-468, -273, -97, -13], "600 K": [-546, -348, -158, -37], "900 K": [-597, -399, -207, -78]}}, "conductivity_over_relaxation_time_1e18_per_ohm_m_s": {"300 K": [0.049, 0.48, 4.4, 26], "600 K": [0.042, 0.41, 3.9, 25], "900 K": [0.035, 0.35, 3.3, 23]}, "conductivity_over_relaxation_time_by_axis_1e18_per_ohm_m_s": {"best conducting": {"300 K": [0.066, 0.65, 6.1, 35], "600 K": [0.057, 0.57, 5.4, 32], "900 K": [0.048, 0.48, 4.5, 31]}, "second": {"300 K": [0.04, 0.4, 3.9, 33], "600 K": [0.038, 0.38, 3.7, 32], "900 K": [0.036, 0.35, 3.5, 28]}, "third": {"300 K": [0.04, 0.39, 3.4, 10], "600 K": [0.03, 0.29, 2.6, 9.7], "900 K": [0.022, 0.22, 1.9, 9.5]}}, "undoped_seebeck_coefficient_microvolt_per_K": {"900 K": -751}, "undoped_seebeck_coefficient_with_scattering_by_density_of_states_microvolt_per_K": {"900 K": -1045}, "undoped_seebeck_coefficient_by_axis_microvolt_per_K": {"best conducting": {"900 K": -969}, "second": {"900 K": -504}, "third": {"900 K": -784}}, "undoped_conductivity_over_relaxation_time_1e18_per_ohm_m_s": {"900 K": 9.4e-05}, "undoped_conductivity_over_relaxation_time_by_axis_1e18_per_ohm_m_s": {"best conducting": {"900 K": 0.00012}, "second": {"900 K": 0.00011}, "third": {"900 K": 5.7e-05}}, "undoped_carriers_of_each_sign_per_cm3": {"900 K": 2200000000000000.0}, "fermi_level_above_the_conduction_band_bottom_eV": {"300 K": [-0.08, -0.02, 0.07, 0.3], "600 K": [-0.22, -0.1, 0.04, 0.29], "900 K": [-0.38, -0.2, -0.01, 0.27]}, "conductivity_mass_in_electron_masses": {"300 K": [0.58, 0.58, 0.63, 1.1], "600 K": [0.68, 0.68, 0.73, 1.1], "900 K": [0.8, 0.81, 0.85, 1.2]}, "seebeck_mass_in_electron_masses": {"300 K": [0.88, 0.88, 0.9, 0.91], "600 K": [0.91, 0.91, 0.93, 0.93], "900 K": [0.95, 0.95, 0.96, 1.0]}, "highest_power_factor_over_relaxation_time_1e10_W_per_m_K2_s": {"300 K": 5.8, "600 K": 14, "900 K": 22}, "doping_at_that_power_factor_per_cm3": {"300 K": 7e+19, "600 K": 2e+20, "900 K": 3e+20}, "seebeck_coefficient_at_that_power_factor_microvolt_per_K": {"300 K": -139, "600 K": -152, "900 K": -160}, "gap_of_these_bands_eV": 1.92}, "structure": {"cell": {"a": 16.065, "b": 3.383, "c": 11.895, "beta": 130.9}, "sites": [["Zn", "4i", 0.0848, 0, 0.1935], ["Zn", "4i", 0.1843, 0, 0.5887], ["Sn", "4i", 0.3209, 0, 0.9442], ["Sn", "4i", 0.4839, 0, 0.3318], ["O", "4i", 0.0752, 0, 0.976], ["O", "4i", 0.0879, 0, 0.3661], ["O", "4i", 0.3351, 0, 0.7736], ["O", "4i", 0.392, 0, 0.4347]], "relaxed_in": "r²SCAN", "starting_structure": "a calculated one from the Alexandria database"}, "ground_state": {"method": "r²SCAN", "program": "dft", "energy_above_hull_meV_per_atom": 128, "magnetic_order": "none"}, "notes_on_the_results": {"notes": ["The bands have a gap of 1.92 eV, against a gap of 1.93 eV without spin–orbit coupling.", "Within 0.3 eV of their bottom, the conduction bands have minima at a point near k = (0.71, 0, −0.06) (2 valleys). Here k is in the reciprocal axes of the conventional cell. Valleys with a barrier of under 15 meV between them count as one. Where two bands cross, the interpolation can make the crossing look like a valley.", "The sums count the calculated bands' states within 1.2 eV of the band edges, with BoltzTraP2's limit on the Fermi function's argument (fd._FD_XMAX) set to 60. For the second set, our script finds the mean squared velocity at each energy in bins of 0.005 meV, on up to eight randomly shifted k-meshes.", "BoltzTraP2 interpolated the bands from 1,570 k-points that symmetry leaves distinct, and misses further points near the edges by about 2 meV. The crystal's lattice planes lie up to 9.0 Å apart, so each k-point near a band edge was put on a line of 16 across the zone, at right angles to those planes. As a check, the sums were repeated with lines of half as many, and with a Fourier series that is smoother from one line to the next, each time with other random shifts. That changes the given tables of Seebeck coefficients and conductivities by 1% or less, with a coefficient's size taken as at least 86 μV/K and at most 500.", "The undoped values hang on the gap, and the coefficient above all on the assumption that electrons and holes have the same relaxation time. At 900 K they hold only for a perfect crystal, since a real one's defects can outnumber so few carriers. At 300 and 600 K so few carriers cross the gap that they aren't given.", "The remaining notes are on the crystal's structure and ground state.", "The crystal's relaxation began in space group P-1 with 16 atoms in the primitive cell, and ended within 0.03 Å of the higher symmetry of space group C2/m.", "Learned potentials relaxed some other structures of this formula and put them higher, and DFT didn't calculate them, so one may still be lower."]}, "run_times": {"this_property": ["r²SCAN+SOC single point with band energies, 4 runs (16 atoms, 48 k-points): from 25 s (bands at 90 k-points) to 91 s (bands at 151 k-points) on 16 vCPUs, summing to 3.7 min.", "r²SCAN+SOC single point with band energies, 5 runs (16 atoms, 48 k-points): from 66 s to 3.2 min (both of those: bands at 231 k-points) on 16 vCPUs (Intel Xeon), summing to 9.4 min.", "BoltzTraP2, band interpolation and Boltzmann transport, 3 runs (16 atoms, 7 bands): from 18 s (1,010 irreducible k-points) to 29 s (1,570 irreducible k-points) on 4 vCPUs (AMD EPYC), summing to 69 s.", "BoltzTraP2, band interpolation and search for valleys (16 atoms, 7 bands, 424 irreducible k-points): 7 s on 4 vCPUs (AMD EPYC).", "Together these used 3.6 vCPU-hours."]}}